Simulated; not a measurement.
{"formula": "Ca5In4Ge", "space_group": "P4/mmm", "property": "relaxed structure and formation energy", "method": {"name": "r²SCAN", "program": "dft", "known_error": "On alloys and other crystals with few anions or none in our tests, it missed measured formation enthalpies by 0.05 eV per atom and volumes by 1.5% on average. Its competing phases and elements may have used any of our builds. Put on one zero, their energies agreed within 0.13 meV per atom in nine of ten, but about one magnetic run in fifty ended in another state."}, "notes": ["A learned potential took the relaxation's first steps, and DFT finished it. No distortion of lower symmetry was looked for, except any that an order of spins or orbitals brings, so the crystal may be unstable against one.", "The hull is built from a list of measured and predicted phases of these elements, in the same method. Most of those were relaxed by a learned potential and then loosely by DFT, which in a few left the potential's cell as it was.", "The states at the Fermi level are averaged over about 0.1 eV.", "A label such as Ca1 counts that element's sites, in the structure's order.", "The formation energy is relative to fcc Ca, tetragonal In and diamond Ge.", "Our list of phases has no other structure of this formula, so none was compared."], "values": {"formation_energy_eV_per_atom": -0.568, "energy_above_hull_meV_per_atom": 61, "cohesive_energy_eV_per_atom": 2.96, "band_gap_eV": 0.0, "states_at_fermi_level_per_eV_per_atom": 0.42, "unenhanced_sommerfeld_coefficient_mJ_per_K2_per_mol_of_atoms": 1.0, "density_g_per_cm3": 4.45, "volume_Å3_per_atom": 27.33, "magnetic_order": "none", "dimensions_of_bonding": 3, "is_polar": false, "nearest_neighbours_Å": {"Ca–Ge": 3.16, "Ca–In": 3.29}, "neighbours": {"Ca1": "8 In at 3.33 Å and 4 Ca at 3.79 Å", "Ca2": "8 In (4 at 3.29 and 4 at 3.31 Å) and 4 Ca at 3.79 Å", "Ca3": "4 Ge at 3.16 Å, 4 In at 3.35 Å and 5 Ca (1 at 3.37 and 4 at 3.79 Å)", "In1": "8 Ca (4 at 3.31 and 4 at 3.33 Å)", "In2": "8 Ca (4 at 3.29 and 4 at 3.35 Å)", "Ge": "8 Ca at 3.16 Å [cube]"}, "shortest_distances_of_other_pairs_Å": {"In–Ge": 3.7, "In–In": 3.79, "Ge–Ge": 3.79}, "lowest_mixture_of_other_formulas": [{"formula": "CaIn", "space_group": "I4/mmm", "share_of_atoms": 0.4, "formation_energy_eV_per_atom": -0.586, "structure_is_from": "the Materials Project"}, {"formula": "Ca2Ge", "space_group": "Pnma", "share_of_atoms": 0.3, "formation_energy_eV_per_atom": -0.723, "structure_is_from": "the Materials Project"}, {"formula": "CaIn2", "space_group": "P6_3/mmc", "share_of_atoms": 0.3, "formation_energy_eV_per_atom": -0.594, "structure_is_from": "the Materials Project"}], "energy_above_that_mixture_meV_per_atom": 61}, "structure": {"cell": {"a": 3.786, "c": 19.067}, "sites": [["Ca", "1a", 0, 0, 0], ["Ca", "2g", 0, 0, 0.2056], ["Ca", "2g", 0, 0, 0.4117], ["In", "2h", 0.5, 0.5, 0.1036], ["In", "2h", 0.5, 0.5, 0.306], ["Ge", "1d", 0.5, 0.5, 0.5]], "relaxed_in": "r²SCAN", "before_relaxation": {"source": "a calculated one from the Alexandria database", "space_group": "P4/mmm", "cell": {"a": 3.831, "c": 18.976}, "sites": [["Ca", "1a", 0, 0, 0], ["Ca", "2g", 0, 0, 0.2045], ["Ca", "2g", 0, 0, 0.4095], ["In", "2h", 0.5, 0.5, 0.1031], ["In", "2h", 0.5, 0.5, 0.3045], ["Ge", "1d", 0.5, 0.5, 0.5]]}}, "notes_on_the_results": {"notes": ["No moments survive from a start with parallel spins."]}, "run_times": {"relaxation_and_ground_state": ["The learned potential PET-MAD, first guess at the structure, which DFT may not use (10 atoms): 12 s on 4 vCPUs (AMD EPYC).", "r²SCAN single point, 4 runs (10 atoms): from 10 s (128 k-points, light settings) to 22 s (36 k-points, spin-polarised) on 4 vCPUs (AMD EPYC), summing to 72 s.", "r²SCAN relaxation (10 atoms, 144 k-points, 5 steps): 9 s on 16 vCPUs (AMD EPYC).", "r²SCAN single point with band energies (10 atoms, 162 k-points, bands at 111 k-points): 17 s on 16 vCPUs (AMD EPYC).", "Together these used 13 vCPU-minutes."]}}